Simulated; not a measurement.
{"formula": "TiBe3", "space_group": "R-3m", "property": "magnetic moments under pressure", "method": {"name": "r²SCAN, from cells of slightly less and more volume with the shape and atoms relaxed, at 0 K", "program": "dft", "known_error": "In our tests of r²SCAN on three strongly magnetic metals, the net moment's fall with pressure was within 12% of the measured one in two of them, but three times too small in YFe₂, and in 29 crystals whose d ln m/d ln V was 1 or more, another meta-GGA found no magnetic order in half, and typically differed by a factor of two in the rest."}, "notes": ["The remaining notes are on the crystal's structure and ground state.", "r²SCAN can give a metal moments that are too large, or that the real one lacks, and can choose the wrong order."], "structure": {"cell": {"a": 4.481, "c": 21.153}, "sites": [["Ti", "3a", 0, 0, 0], ["Ti", "6c", 0, 0, 0.1422], ["Be", "3b", 0, 0, 0.5], ["Be", "6c", 0, 0, 0.3339], ["Be", "18h", 0.1656, 0.8344, 0.2521]], "relaxed_in": "r²SCAN", "starting_structure": "a calculated one from the Materials Project"}, "values": {"log_moment_slope_with_log_volume": 0.82, "hydrostatic_bulk_modulus_GPa": 129}, "ground_state": {"method": "r²SCAN", "program": "dft", "energy_above_hull_meV_per_atom": 0, "magnetic_order": "ferromagnetic"}, "notes_on_the_results": {"notes": ["With 2% less and more volume (steps of 0.02 in ln V), and the shape and atoms relaxed, in the same magnetic order, the pressure changes by +2.67 and −2.48 GPa, which is a bulk modulus of 129 GPa. Each 1% of volume changes a by 0.33% and c by 0.34%.", "The integral of the spin density's size, which is 0.25 μB per atom, changes by −1.57% when squeezed and by +1.70% when stretched, so d ln m/d ln V is 0.82. The net moment changes by −0.014 and +0.016 μB per formula unit."]}, "run_times": {"this_property": ["r²SCAN relaxation in a fixed cell, 5 runs (12 atoms, 864 k-points, spin-polarised): from 11 s (2 steps) to 20 s (3 steps) on 16 vCPUs (AMD EPYC), summing to 76 s."]}}